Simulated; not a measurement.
{"formula": "MoRu4Al3", "space_group": "P4/mmm", "property": "electric field gradients and quadrupole couplings", "method": {"name": "r²SCAN", "program": "dft", "known_error": "In our tests on 74 crystals, 83 quadrupole couplings of various elements lay typically 10% from the measured ones, and within 25% four times in five, though small ones can be far off."}, "notes": ["The gradients are for atoms at rest. Vzz is the tensor's principal value of largest size. A coupling is the size of eQVzz/h, for the isotope's tabulated quadrupole moment Q (Stone, IAEA, INDC(NDS)-0833, 2021). A site's number counts its element's sites in the structure's order."], "caution": "Some of these results are doubtful; see the notes after them.", "structure": {"cell": {"a": 4.255, "c": 6.025}, "sites": [["Mo", "1a", 0, 0, 0], ["Ru", "4i", 0, 0.5, 0.2513], ["Al", "1b", 0, 0, 0.5], ["Al", "1c", 0.5, 0.5, 0], ["Al", "1d", 0.5, 0.5, 0.5]], "relaxed_in": "r²SCAN", "starting_structure": "a calculated one from the Alexandria database"}, "values": {"sites": {"Mo": {"Vzz_1e21_V_per_m2": -0.4, "asymmetry": 0.0, "isotope": "95Mo", "quadrupole_coupling_size_MHz": 0.215, "highest_NQR_line_MHz": 0.065}, "Ru": {"Vzz_1e21_V_per_m2": 2.65, "asymmetry": 0.06, "isotope": "101Ru", "quadrupole_coupling_size_MHz": 29.5, "highest_NQR_line_MHz": 8.84}, "Al1": {"Vzz_1e21_V_per_m2": -0.34, "asymmetry": 0.0, "Vzz_axis": "along c", "isotope": "27Al", "quadrupole_coupling_size_MHz": 1.2, "highest_NQR_line_MHz": 0.36}, "Al2": {"Vzz_1e21_V_per_m2": 0.39, "asymmetry": 0.0, "Vzz_axis": "along c", "isotope": "27Al", "quadrupole_coupling_size_MHz": 1.38, "highest_NQR_line_MHz": 0.413}, "Al3": {"Vzz_1e21_V_per_m2": -0.08, "asymmetry": 0.0, "Vzz_axis": "along c", "isotope": "27Al", "quadrupole_coupling_size_MHz": 0.297, "highest_NQR_line_MHz": 0.089}}}, "ground_state": {"method": "r²SCAN", "program": "dft", "energy_above_hull_meV_per_atom": 0, "magnetic_order": "none"}, "notes_on_the_results": {"notes": ["By Löwdin's projections, Al1's p orbital along the axis of Vzz holds 0.80 electrons, and the two across it 0.72 each on average; Al2's p orbital along the axis of Vzz holds 0.71 electrons, and the two across it 0.77 each on average; Al3's p orbital along the axis of Vzz holds 0.73 electrons, and the two across it 0.73 each on average. These counts move charge from anions to cations, so they compare only between sites with like neighbours, and to about 0.03 electron. In our tests an imbalance of under 0.2 electron followed the gradient poorly.", "At Mo and Ru, a coarser mesh of k-points may change the gradient by up to a quarter, or by 0.04 × 10²¹ V/m² where it is small."]}, "run_times": {"this_property": ["r²SCAN single point with electric field gradients (8 atoms, 3,528 k-points): 6 s on 16 vCPUs (AMD EPYC).", "r²SCAN single point with electric field gradients (8 atoms, 1,694 k-points): 16 s on 4 vCPUs (AMD EPYC).", "r²SCAN single point (8 atoms, 768 k-points): 13 s on 4 vCPUs (AMD EPYC).", "Together these used 3.5 vCPU-minutes."]}}